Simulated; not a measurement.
{"formula": "Y8SiTe4Se3", "space_group": "R-3m", "property": "optical response and colour of a metal", "method": {"name": "r²SCAN+rVV10", "program": "dft", "known_error": "In our tests on 21 metals, its reflectance near 633 nm missed the measured one by 4 percentage points in the median, but by 19 to 28 in copper, TiN and AuAl₂, and in an earlier test by 38 in VN."}, "notes": ["The spectrum is that of independent particles, without local fields or spin–orbit coupling. The free electrons' damping isn't calculated, but taken as 0.1 eV. The transitions between bands are smeared by 0.1 eV, and their lifetimes, which would smooth peaks and dips, are left out.", "A reflectance is a flat surface's at normal incidence, and the colour is that of its mirror reflection in daylight. They and ε are means over polarisations. The film is free-standing and has that mean ε, and the sunlight is AM1.5G. The sphere is far smaller than the wavelength, and a value for a range is a mean over photon energy.", "The lowest plasmon is taken as the first energy at which ε₁ rises through zero with an ε₂ under 2, or under 5 if that zero is sharp. The strongest peak of energy loss can lie far higher. Over 8 eV ε₁ often grazes zero, so the plasmon can be many eV wide, and another zero could have counted. Its energy hasn't been tested against measurement."], "structure": {"cell": {"a": 8.347, "c": 21.091}, "sites": [["Y", "6c", 0, 0, 0.2608], ["Y", "18h", 0.1615, 0.8385, 0.0719], ["Si", "3a", 0, 0, 0], ["Te", "3b", 0, 0, 0.5], ["Te", "9d", 0.5, 0, 0.5], ["Se", "9e", 0.5, 0, 0]], "relaxed_in": "r²SCAN+rVV10", "starting_structure": "a calculated one from the Alexandria database"}, "values": {"unscreened_plasma_energy_of_free_electrons_eV": 3.17, "least_unscreened_plasma_energy_over_polarisations_eV": 2.43, "polarisation_of_plasmon_and_onset": "across c", "lowest_plasmon_eV": 16.24, "interband_onset_eV": null, "reflectance_percent": {"450 nm": 26, "550 nm": 28, "633 nm": 30, "650 nm": 32}, "permittivity_at_633_nm": {"ε1": 1.1, "ε2": 6.5}, "interband_ε2": {"0.5 eV": 51, "0.75 eV": 18, "1 eV": 6.9, "1.25 eV": 8.2, "1.5 eV": 13, "2 eV": 6.4, "3 eV": 5.0, "5 eV": 8.6}, "colour_CIELAB": {"L*": 60, "a*": 2, "b*": 4, "C*": 4}, "sunlight_absorbed_by_an_opaque_piece_percent": 54, "daylight_through_a_10_nm_film_percent": 55, "width_of_hyperbolic_range_eV": 0.55, "absorption_of_a_small_sphere_in_water_um2_per_um3": {"400 to 700 nm": 21, "700 to 1350 nm": 14}, "mean_interband_ε2_from_800_to_2500_nm": 16}, "ground_state": {"method": "r²SCAN+rVV10", "program": "dft", "energy_above_hull_meV_per_atom": 12, "magnetic_order": "none"}, "notes_on_the_results": {"notes": ["The free electrons' plasma energy is 3.17 eV (3.5 across c and 2.4 along c). The plasmon is given for light polarised across c, where the crystal conducts best. That polarisation's ε₁ first rises through zero at 1.86 eV, but with an ε₂ of 4.1 that is too damped to count as a plasmon. With such a loss a zero counts only if its width is under a fifth of its energy, and this one's width is 0.88 eV. The lowest zero that is sharp, or has little loss, is the plasmon at 16.24 eV.", "Up to 8 eV, the mean ε₂ of the transitions between bands has local peaks of 15 at 1.4 eV and 9.1 at 4.6 eV. For light polarised across c, the ε₂ of the transitions between bands is already over 1 at 0.3 eV, the lowest energy that is looked at, so no onset is given. A clear window, in which it stays under 1 just above the plasmon, is looked for only where the plasmon lies under 5 eV.", "At 633 nm, by axis, ε is 0.78 + 4.2i across c and 1.7 + 11i along c. Depending on the polarisation, it reflects 25% across c and 41% along c, a contrast of 17 points by the unrounded values.", "Between 0.5 and 5 eV, a small sphere of it in water absorbs with its most prominent peak at 1.68 eV, where its cross-section for each volume is 31 μm² per μm³ and ε is −2.4 + 4.2i for the polarisation that absorbs most. By 5 eV that cross-section has risen further, to 38. The sphere's plasmon needs ε₁ near −3.5 and a small ε₂.", "From 0.78 eV to 1.33 eV the crystal is hyperbolic: ε₁ is negative for one polarisation and positive for another, and in both larger in size than ε₂. The loss matters least at 1.04 eV, where ε is −19 + 8.5i across c and 15 + 4.5i along c. Its lower end is set by the positive ε₁, and just beyond it ε is 4.4 + 4.9i along c. Its upper end is set by the positive ε₁, and just beyond it ε is 25 + 26i along c."]}, "run_times": {"this_property": ["r²SCAN+rVV10 single point with independent-particle optics (16 atoms, 162 k-points, 81-point k-mesh for the optics, 259 bands, k·p interpolation between the k-points): 48 s on 16 vCPUs (AMD EPYC)."]}}